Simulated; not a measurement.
{"material": "amorphous SiO₂/largely crystalline HfO₂ with an oxide layer of Rb, at 10.9×10¹⁴ cations/cm²", "family": "thinner and thicker dipole layers between amorphous silica and largely crystalline hafnia", "design": {"dopant": "Rb", "codopant": null, "share": 50, "cations": 12}, "added_cations_1e14_per_cm2": {"Rb": 10.88}, "method": "Learned potentials made this structure. NEP89 quenched the two films, and PET-MAD relaxed them, and then, with every mass set to 25 u, melted the middle of the stack at 5000 K, held it at 3200 K for 4.5 ps, cooled it to 1400 K in 9 ps and then to 100 K, and relaxed it. r²SCAN at 500 eV (PAW, Γ point, dipole correction) then relaxed it for up to 12 steps, towards 0.12 eV/Å. Atoms tagged 0 stayed where the potentials put them, and those tagged 2 moved as one body. The undoped stacks' and crystalline oxides' values were calculated beforehand in the DFT code, with the same PAW files. A threshold shift is the vacuum step of a blank, which is the same stack with a layer of HfO₂, less this stack's. The blank's layer has as many cations as this one. What HSE06 adds to the blank is taken from a blank with eight. No cell was tested for whether bonds still join the silica to the hafnia.", "check_against_measurements": "At this dose the method failed its check. With La, Al and Y, mean shifts from the blank were 0.37 V off, where predicting no shift gives 0.29, though the three came out in the measured order. From the stack with no layer, which wasn't the check's zero, they were 0.20 V off. The measured values were interpolated or scaled from other doses, and the other elements and quantities are unchecked at this one. No measured shift was compared for Rb.", "limits": "There is no silicon channel, gate metal or fixed charge, and the layer was put at the interface by hand. The potentials have no explicit long-range electrostatics. PET-MAD's energies favour large dipoles more than r²SCAN's do, so it probably exaggerates differences between layers. The slab's free faces can set its gap. The melt's height is fixed by an assumed volume for each oxide, which the added thickness mostly repeats.", "note": "This is one small glass. Its step scatters from glass to glass by 0.6 to 1.2 V, depending on the layer, so only the mean of many is a prediction. A state's shares are as the DFT code divides it among the atoms, and another division would give other shares.", "zero_of_the_shifts": "The blank only adds HfO₂ to HfO₂, which should shift nothing, yet its vacuum step lies 0.41 ± 0.05 V from that of the stack with no layer, for an unknown cause. So the zero of these shifts is unsure by about that much, and those from the blank were mostly more negative than the measured ones.", "threshold_shift_of_all_cells_V": {"mean": -2.973, "standard_error": 0.124, "cells": 98, "mean_from_the_stack_with_no_layer": -2.576}, "r2SCAN": {"vacuum_step_hafnia_less_silica_eV": 0.328, "slab_gap_eV": 3.311, "highest_filled_state_shares": {"O": 0.93, "Si": 0.0, "Hf": 0.06, "Rb": 0.02}, "lowest_empty_state_shares": {"O": 0.61, "Si": 0.22, "Hf": 0.0, "Rb": 0.17}, "threshold_shift_V": -2.183, "largest_force_left_eV_per_angstrom": 0.155, "dopants": {"Rb": {"effective_coordination_number": 5.16, "oxygen_bond_angstrom": 2.897, "share_of_its_oxygens_on_Si": 0.63, "share_of_its_oxygens_on_Hf": 0.37}}, "Si_O_Si_bridges": 44, "oxygens_on_one_Si": 8, "O_O_bonds": 0}, "structure_from_the_learned_potentials": {"cell_angstrom": [10.5, 10.5, 31.0], "elements": "O O Si O O Si O Si Si O O O Si O O O O O O O O O O Si O O O O O Si Si O Si Si O O O O Si O O O O Si Si O Si Si Si O O Si Si O Si O O O Si O O O Si O Si O O Si O O O Si O O Hf O O O Hf O Hf O O O O O O Hf O O Hf O O O O O Hf O Hf O Hf O Hf O Hf Hf O Hf Hf Hf O Hf O O Hf O O Hf O Hf O Hf O O O O O O O O Hf Hf O Hf O O O O Hf O Hf O O O Rb Rb Rb Rb O Rb Rb Rb O O Rb O O Rb O Rb Rb Rb", "tags": "101110010000011110111100011001100101111000100010100000101101001000011010121221211211122112111121122211222212222121212122112212211112111222211212111111111111111111", "positions_angstrom": [[7.212, 8.094, 11.666], [4.267, 9.809, 8.794], [1.294, 1.448, 11.468], [9.587, 3.647, 13.426], [4.587, 4.851, 13.59], [1.011, 0.326, 6.747], [6.202, 9.382, 6.874], [8.903, 0.366, 11.752], [4.406, 6.244, 7.215], [1.91, 1.123, 5.645], [3.037, 5.492, 7.606], [6.726, 3.792, 5.186], [10.164, 8.204, 6.634], [1.269, 6.579, 9.778], [0.429, 2.754, 11.156], [0.04, 0.451, 11.962], [8.776, 4.185, 10.983], [7.624, 4.59, 7.604], [2.382, 9.021, 10.526], [8.28, 10.11, 13.036], [2.705, 6.818, 13.604], [2.251, 1.035, 10.22], [8.337, 10.475, 7.864], [10.288, 6.881, 9.175], [7.386, 8.302, 8.913], [1.908, 4.08, 9.372], [8.759, 9.854, 10.491], [5.408, 3.419, 7.468], [9.9, 5.67, 8.169], [4.777, 3.97, 15.084], [7.006, 8.96, 13.164], [10.489, 1.35, 7.452], [3.357, 1.663, 6.172], [1.726, 5.205, 10.534], [8.288, 2.269, 6.532], [0.52, 5.181, 11.639], [3.061, 5.257, 11.459], [3.93, 2.549, 14.643], [8.104, 8.38, 10.366], [9.252, 4.658, 5.682], [2.946, 2.609, 7.453], [0.332, 9.541, 6.021], [5.597, 9.669, 13.048], [2.288, 4.052, 7.781], [7.985, 3.82, 6.214], [8.599, 2.178, 9.168], [7.967, 2.952, 10.388], [4.647, 9.438, 7.253], [2.66, 10.097, 9.422], [0.233, 6.815, 5.999], [1.908, 10.267, 7.971], [6.268, 4.406, 8.457], [8.918, 1.454, 7.77], [4.84, 5.424, 5.85], [3.075, 5.346, 13.166], [10.433, 8.205, 8.248], [1.368, 1.931, 15.208], [6.535, 3.653, 9.896], [7.622, 9.087, 7.527], [9.233, 7.198, 10.354], [4.16, 0.255, 6.4], [5.475, 5.844, 8.424], [10.086, 3.892, 11.982], [4.175, 7.852, 7.006], [10.364, 5.351, 6.637], [8.543, 8.26, 6.474], [1.026, 4.237, 6.78], [2.356, 2.573, 14.171], [2.308, 1.685, 12.728], [4.233, 2.712, 5.256], [7.982, 1.734, 11.513], [5.255, 3.833, 5.871], [0.372, 6.156, 20.12], [6.782, 0.76, 25.754], [7.442, 2.493, 21.767], [6.785, 4.26, 25.764], [1.531, 0.758, 25.754], [6.148, 2.494, 20.306], [2.826, 9.501, 25.385], [5.256, 9.597, 20.179], [7.022, 5.968, 21.639], [9.552, 2.508, 23.995], [5.69, 5.856, 20.022], [8.08, 0.539, 21.731], [9.149, 4.307, 18.142], [9.224, 7.76, 25.806], [6.83, 6.007, 23.802], [4.616, 4.034, 20.389], [4.002, 7.634, 18.326], [6.827, 9.51, 23.797], [1.639, 6.103, 21.643], [0.425, 0.804, 22.104], [0.356, 7.759, 22.177], [8.319, 6.192, 19.997], [6.831, 2.517, 23.8], [0.711, 4.292, 22.155], [9.656, 4.291, 19.945], [1.579, 6.004, 23.802], [2.829, 2.504, 25.388], [6.783, 7.761, 25.755], [6.815, 9.437, 21.631], [8.302, 4.352, 21.732], [8.078, 9.507, 25.38], [4.299, 9.503, 23.995], [0.165, 0.758, 24.28], [8.079, 2.506, 25.384], [5.612, 7.681, 22.072], [8.079, 6.007, 25.387], [2.828, 6.002, 25.39], [0.164, 7.757, 24.281], [3.972, 7.754, 25.812], [4.52, 1.057, 20.47], [3.977, 4.253, 25.814], [0.919, 3.111, 19.833], [5.413, 7.755, 24.284], [0.251, 9.379, 20.11], [4.301, 6.005, 24.001], [9.33, 0.408, 19.933], [1.53, 7.754, 25.757], [0.168, 4.258, 24.285], [3.187, 5.503, 20.542], [1.531, 9.542, 21.641], [9.223, 0.755, 25.806], [9.55, 9.508, 23.989], [4.117, 2.509, 19.06], [3.971, 0.749, 25.808], [1.581, 2.514, 23.801], [2.616, 0.472, 20.742], [8.918, 2.389, 20.32], [5.557, 0.716, 22.195], [4.415, 7.556, 20.139], [5.418, 4.257, 24.288], [5.697, 4.316, 22.155], [1.563, 2.47, 21.563], [3.522, 2.77, 21.538], [4.304, 2.507, 24.001], [1.577, 9.505, 23.798], [9.227, 4.255, 25.808], [5.413, 0.755, 24.282], [9.331, 0.667, 18.081], [9.436, 7.72, 20.579], [1.534, 4.257, 25.763], [8.132, 7.751, 22.065], [9.551, 6.007, 23.998], [0.48, 7.924, 12.402], [2.178, 5.677, 17.892], [7.076, 2.355, 17.63], [1.893, 1.34, 17.84], [7.327, 7.982, 14.358], [10.404, 4.213, 15.794], [4.605, 7.571, 10.759], [7.042, 5.954, 17.55], [2.074, 4.142, 13.725], [2.756, 7.965, 21.274], [3.061, 9.6, 13.486], [6.325, 3.675, 15.267], [4.036, 4.806, 16.208], [7.363, 5.385, 13.332], [8.122, 9.21, 19.951], [4.68, 7.463, 15.616], [5.201, 1.835, 12.258], [9.511, 0.498, 15.414]]}, "structure_after_r2SCAN": {"cell_angstrom": [10.5, 10.5, 31.0], "elements": "O O Si O O Si O Si Si O O O Si O O O O O O O O O O Si O O O O O Si Si O Si Si O O O O Si O O O O Si Si O Si Si Si O O Si Si O Si O O O Si O O O Si O Si O O Si O O O Si O O Hf O O O Hf O Hf O O O O O O Hf O O Hf O O O O O Hf O Hf O Hf O Hf O Hf Hf O Hf Hf Hf O Hf O O Hf O O Hf O Hf O Hf O O O O O O O O Hf Hf O Hf O O O O Hf O Hf O O O Rb Rb Rb Rb O Rb Rb Rb O O Rb O O Rb O Rb Rb Rb", "tags": "101110010000011110111100011001100101111000100010100000101101001000011010121221211211122112111121122211222212222121212122112212211112111222211212111111111111111111", "positions_angstrom": [[7.215, 8.088, 11.668], [4.267, 9.809, 8.794], [1.319, 1.377, 11.505], [9.67, 3.74, 13.461], [4.677, 4.648, 13.412], [1.011, 0.326, 6.747], [6.202, 9.382, 6.874], [8.896, 0.335, 11.753], [4.406, 6.244, 7.215], [1.91, 1.123, 5.645], [3.037, 5.492, 7.606], [6.726, 3.792, 5.186], [10.164, 8.204, 6.634], [1.279, 6.575, 9.738], [0.517, 2.738, 11.235], [0.025, 0.417, 11.939], [8.842, 4.144, 10.99], [7.624, 4.59, 7.604], [2.351, 8.971, 10.462], [8.251, 10.105, 13.036], [2.876, 6.701, 13.657], [2.258, 0.998, 10.231], [8.337, 10.475, 7.864], [10.288, 6.881, 9.175], [7.386, 8.302, 8.913], [1.907, 4.067, 9.365], [8.738, 9.849, 10.48], [5.408, 3.419, 7.468], [9.9, 5.67, 8.169], [5.026, 3.694, 14.828], [7.084, 8.869, 13.223], [10.489, 1.35, 7.452], [3.357, 1.663, 6.172], [1.752, 5.22, 10.506], [8.288, 2.269, 6.532], [0.56, 5.193, 11.616], [3.106, 5.286, 11.395], [3.913, 2.419, 14.625], [8.109, 8.367, 10.369], [9.252, 4.658, 5.682], [2.946, 2.609, 7.453], [0.332, 9.541, 6.021], [5.61, 9.455, 13.254], [2.288, 4.052, 7.781], [7.985, 3.82, 6.214], [8.599, 2.178, 9.168], [7.984, 2.942, 10.404], [4.647, 9.438, 7.253], [2.66, 10.082, 9.414], [0.233, 6.815, 5.999], [1.908, 10.267, 7.971], [6.268, 4.406, 8.457], [8.918, 1.454, 7.77], [4.84, 5.424, 5.85], [3.191, 5.256, 13.091], [10.433, 8.205, 8.248], [1.326, 2.054, 15.219], [6.567, 3.667, 9.896], [7.622, 9.087, 7.527], [9.25, 7.199, 10.365], [4.16, 0.255, 6.4], [5.475, 5.844, 8.424], [10.155, 3.898, 11.998], [4.175, 7.852, 7.006], [10.364, 5.351, 6.637], [8.543, 8.26, 6.474], [1.026, 4.237, 6.78], [2.353, 2.529, 14.142], [2.314, 1.512, 12.788], [4.233, 2.712, 5.256], [8.006, 1.718, 11.516], [5.255, 3.833, 5.871], [0.786, 6.815, 19.996], [7.191, 1.404, 25.639], [7.867, 3.151, 21.659], [7.194, 4.904, 25.649], [1.939, 1.402, 25.64], [6.541, 3.111, 20.223], [3.235, 10.144, 25.27], [5.591, 10.208, 20.026], [7.428, 6.616, 21.537], [9.961, 3.152, 23.88], [6.121, 6.471, 19.891], [8.423, 1.167, 21.557], [9.545, 5.054, 18.003], [9.632, 8.404, 25.692], [7.239, 6.65, 23.687], [5.042, 4.664, 20.333], [4.369, 8.067, 18.158], [7.236, 10.154, 23.682], [2.034, 6.769, 21.523], [0.837, 1.465, 22.019], [0.756, 8.427, 22.056], [8.752, 6.841, 19.932], [7.24, 3.16, 23.685], [1.108, 4.948, 22.026], [10.054, 4.966, 19.819], [1.987, 6.648, 23.687], [3.238, 3.148, 25.273], [7.191, 8.405, 25.64], [7.149, 10.065, 21.502], [8.721, 5.002, 21.618], [8.487, 10.15, 25.266], [4.707, 10.146, 23.88], [0.573, 1.402, 24.166], [8.488, 3.15, 25.27], [5.986, 8.299, 21.925], [8.488, 6.651, 25.272], [3.236, 6.646, 25.275], [0.573, 8.401, 24.166], [4.381, 8.398, 25.697], [4.891, 1.688, 20.348], [4.386, 4.896, 25.699], [1.345, 3.803, 19.696], [5.822, 8.398, 24.169], [0.574, 10.098, 19.98], [4.71, 6.648, 23.886], [9.573, 1.039, 19.736], [1.939, 8.398, 25.642], [0.576, 4.901, 24.17], [3.628, 6.162, 20.493], [1.893, 10.219, 21.515], [9.632, 1.398, 25.691], [9.959, 10.152, 23.874], [4.489, 3.196, 18.97], [4.38, 1.393, 25.693], [1.99, 3.158, 23.686], [2.976, 1.128, 20.584], [9.347, 3.041, 20.206], [5.9, 1.302, 22.069], [4.767, 8.131, 19.99], [5.827, 4.9, 24.174], [6.135, 4.944, 22.052], [1.952, 3.129, 21.449], [3.912, 3.4, 21.45], [4.712, 3.15, 23.886], [1.986, 10.149, 23.683], [9.635, 4.899, 25.693], [5.821, 1.398, 24.167], [9.41, 1.323, 17.904], [9.832, 8.388, 20.507], [1.943, 4.901, 25.648], [8.52, 8.41, 21.974], [9.96, 6.651, 23.883], [0.722, 8.004, 12.413], [2.787, 5.6, 17.855], [7.216, 3.35, 17.525], [2.075, 1.775, 17.831], [7.555, 7.864, 14.344], [10.75, 4.731, 15.656], [4.576, 7.661, 10.963], [7.757, 7.401, 17.554], [2.158, 4.07, 13.597], [3.11, 8.637, 21.084], [3.206, 9.789, 14.427], [6.473, 3.087, 14.609], [4.706, 4.605, 16.076], [7.407, 5.339, 13.213], [8.433, 9.775, 19.803], [5.009, 7.211, 15.526], [5.285, 1.574, 12.327], [9.004, 1.522, 15.165]]}, "run_times": ["melt and quench of 2 cells with the learned potential PET-MAD, 64 runs (162 atoms): 3,650 to 7,437 s each on 4 vCPUs (AMD EPYC).", "r²SCAN relaxation, 106 runs (162 atoms): 187 to 972 s each on 16 vCPUs (AMD EPYC, Intel Xeon).", "HSE06 single point, 4 runs (162 atoms): 448 to 1,031 s each on 16 vCPUs (AMD EPYC, Intel Xeon).", "r²SCAN relaxation (162 atoms): 435 s on 16 vCPUs (AMD EPYC)."]}